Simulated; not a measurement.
{"material": "amorphous SiO₂/largely crystalline HfO₂ with an oxide layer of 75% Al and 25% P", "family": "dipole layers between amorphous silica and largely crystalline hafnia", "design": {"dopant": "Al", "codopant": "P", "share": 25}, "added_cations_1e14_per_cm2": {"Al": 5.44, "P": 1.81}, "method": "Learned potentials made this structure. NEP89 quenched the two films, and PET-MAD relaxed them, and then, with every mass set to 25 u, melted the middle of the stack at 5000 K, held it at 3200 K for 4.5 ps, cooled it to 1400 K in 9 ps and then to 100 K, and relaxed it. r²SCAN at 500 eV (PAW, Γ point, dipole correction) then relaxed it for up to 12 steps, towards 0.12 eV/Å. Atoms tagged 0 stayed where the potentials put them, and those tagged 2 moved as one body. The undoped stacks' and crystalline oxides' values were calculated beforehand in the DFT code, with the same PAW files. A threshold shift is the vacuum step of a blank, which is the same stack with a layer of HfO₂, less this stack's. In trials with P alone, no chain of bonds joined the silica to the hafnia in 3 of 16 cells. The shift of such a cell is that of two separate faces with the oxide between them, and not of a bonded gate stack.", "check_against_measurements": "This method missed its check: for six elements, differences between mean shifts were 0.32 V off, where 0.25 was allowed and predicting no change gives 0.44. That supports a large change's direction, and not its size. The other quantities are unchecked. Measured with Al alone, in other stacks: +40 mV for each 10¹⁴/cm² (Suarez-Segovia et al., IEEE Electron Device Letters), and +0.12 V for 0.56 nm of its oxide (Zheng et al., IEEE Transactions on Electron Devices, 2022). No measured shift was compared for P.", "limits": "There is no silicon channel, gate metal or fixed charge, and the layer was put at the interface by hand. The potentials have no explicit long-range electrostatics. PET-MAD's energies favour large dipoles more than r²SCAN's do, so it probably exaggerates differences between layers. The slab's free faces can set its gap. The melt's height is fixed by an assumed volume for each oxide, which the added thickness mostly repeats.", "note": "This is one small glass. Its step scatters from glass to glass by 0.6 to 1.2 V, depending on the layer, so only the mean of many is a prediction. A state's shares are as the DFT code divides it among the atoms, and another division would give other shares.", "zero_of_the_shifts": "The blank only adds HfO₂ to HfO₂, which should shift nothing, yet its vacuum step lies 0.26 ± 0.05 V from that of the stack with no layer, for an unknown cause. So the zero of these shifts is unsure by about that much, and those from the blank were mostly more negative than the measured ones.", "threshold_shift_of_all_cells_V": {"mean": 0.041, "standard_error": 0.094, "cells": 127, "mean_from_the_stack_with_no_layer": 0.302}, "r2SCAN": {"vacuum_step_hafnia_less_silica_eV": -1.533, "slab_gap_eV": 4.312, "highest_filled_state_shares": {"O": 0.96, "Si": 0.0, "Hf": 0.04, "P": 0.0, "Al": 0.0}, "lowest_empty_state_shares": {"O": 0.41, "Si": 0.0, "Hf": 0.59, "P": 0.0, "Al": 0.0}, "threshold_shift_V": 0.362, "largest_force_left_eV_per_angstrom": 0.119, "dopants": {"Al": {"effective_coordination_number": 4.1, "oxygen_bond_angstrom": 1.782, "share_of_its_oxygens_on_Si": 0.43, "share_of_its_oxygens_on_Hf": 0.43}, "P": {"effective_coordination_number": 3.99, "oxygen_bond_angstrom": 1.536, "share_of_its_oxygens_on_Si": 0.0, "share_of_its_oxygens_on_Hf": 0.62}}, "Si_O_Si_bridges": 41, "oxygens_on_one_Si": 13, "O_O_bonds": 0}, "structure_from_the_learned_potentials": {"cell_angstrom": [10.5, 10.5, 29.0], "elements": "O O O O O Si Si O O O O O O O Si O O Si O O O Si Si Si Si O O Si O O O Si O Si O O O O O O O Si O O O Si O Si O O Si Si O O Si O Si O O Si Si O O O Si O Si O O Si O Si Hf Hf Hf Hf Hf O O O O Hf O O Hf O Hf Hf Hf O O O O Hf O Hf O O O O O O O O O O O O O O O Hf Hf O Hf O Hf O O O Hf O Hf O O O O Hf O Hf O Hf Hf Hf O O O O O O O O O Hf O P Al Al O O O O O O Al Al O O O Al O O Al P O O", "tags": "1110111100111110000111101000101100000110110110000100000100101100011000012121212121222121221112221112222122112112122122121111221111112122122122111111111111111111111111", "positions_angstrom": [[2.977, 0.861, 14.887], [2.61, 8.422, 10.911], [2.282, 4.794, 10.138], [6.349, 4.383, 5.884], [6.769, 9.016, 9.32], [3.913, 8.353, 11.814], [1.896, 3.853, 11.386], [5.327, 4.767, 11.074], [3.03, 7.819, 6.237], [0.044, 4.913, 8.615], [0.119, 0.275, 10.069], [8.443, 6.176, 16.9], [7.394, 8.926, 11.904], [7.183, 6.294, 12.204], [1.383, 0.876, 10.885], [4.617, 9.996, 6.405], [5.6, 1.878, 5.891], [1.66, 4.864, 8.671], [2.139, 3.711, 7.639], [0.859, 4.571, 12.369], [4.899, 7.26, 11.339], [8.074, 2.098, 10.45], [2.508, 9.26, 9.463], [7.954, 4.515, 6.149], [6.109, 6.16, 11.032], [3.749, 8.804, 8.586], [10.024, 2.492, 7.57], [2.183, 3.877, 6.018], [8.016, 0.502, 10.234], [4.959, 3.397, 7.964], [0.555, 10.075, 15.066], [8.654, 4.948, 15.835], [3.728, 3.622, 5.588], [8.817, 10.15, 6.285], [9.662, 0.844, 5.553], [1.021, 2.878, 5.423], [1.15, 9.013, 8.583], [5.56, 3.195, 13.178], [6.555, 6.461, 9.503], [2.187, 6.271, 8.076], [1.39, 2.474, 10.747], [4.768, 3.448, 11.819], [5.723, 0.973, 8.363], [9.252, 8.646, 10.03], [2.642, 0.275, 9.99], [6.803, 7.678, 8.436], [1.872, 5.429, 5.609], [10.202, 9.527, 9.067], [5.679, 7.827, 7.267], [4.65, 2.367, 10.556], [5.149, 3.364, 6.336], [10.038, 2.383, 5.942], [9.385, 9.998, 7.786], [8.171, 4.303, 7.764], [5.798, 0.552, 6.781], [6.928, 2.841, 9.615], [9.48, 3.697, 8.512], [8.848, 3.365, 5.402], [9.156, 0.232, 13.088], [4.233, 8.568, 7.072], [7.854, 9.409, 10.467], [9.322, 3.004, 9.96], [7.244, 10.468, 6.402], [8.555, 5.945, 5.632], [9.135, 7.288, 6.351], [3.217, 3.645, 12.315], [5.474, 2.388, 9.135], [8.223, 7.359, 7.71], [0.26, 7.228, 6.529], [1.817, 6.752, 6.565], [8.934, 8.699, 5.55], [7.85, 1.159, 13.204], [0.806, 1.318, 23.161], [8.81, 4.822, 18.829], [3.401, 3.069, 22.076], [1.477, 4.814, 19.635], [8.649, 6.569, 22.053], [7.601, 1.282, 18.13], [2.284, 4.817, 21.781], [10.463, 3.542, 19.135], [7.529, 4.82, 21.768], [3.174, 1.376, 19.236], [4.771, 3.073, 23.55], [7.214, 10.063, 23.586], [6.066, 1.317, 23.172], [1.299, 1.143, 19.107], [3.402, 6.57, 22.074], [6.66, 1.438, 19.838], [8.647, 10.068, 22.052], [1.958, 3.066, 23.598], [0.989, 8.942, 18.649], [4.385, 5.188, 16.913], [8.306, 2.85, 19.992], [6.066, 4.818, 23.17], [10.016, 3.068, 23.528], [0.81, 4.816, 23.163], [4.828, 10.054, 15.816], [8.256, 10.154, 15.63], [5.113, 2.399, 19.105], [4.811, 1.325, 21.591], [4.811, 8.319, 21.59], [7.215, 6.569, 23.584], [1.956, 6.569, 23.59], [9.116, 10.092, 19.902], [7.53, 8.318, 21.766], [10.058, 1.322, 21.572], [7.367, 4.886, 14.882], [10.094, 0.83, 17.29], [10.059, 8.322, 21.573], [6.255, 2.711, 16.11], [4.87, 7.843, 18.665], [6.067, 8.316, 23.168], [8.402, 1.553, 16.403], [7.214, 3.07, 23.586], [0.81, 8.32, 23.161], [8.183, 6.727, 19.924], [3.399, 10.072, 22.073], [4.77, 10.072, 23.545], [2.681, 6.534, 19.93], [1.955, 10.069, 23.594], [2.915, 8.187, 18.845], [10.45, 6.18, 19.03], [6.424, 8.152, 19.718], [0.784, 2.424, 14.515], [10.017, 6.57, 23.528], [4.77, 6.57, 23.55], [3.4, 9.999, 19.899], [9.656, 8.17, 19.025], [9.856, 8.496, 16.939], [7.983, 8.124, 16.21], [6.511, 8.199, 14.566], [5.487, 3.686, 17.611], [8.647, 3.069, 22.053], [9.922, 1.439, 19.297], [2.283, 1.321, 21.778], [10.058, 4.817, 21.575], [2.817, 3.225, 20.002], [2.285, 8.322, 21.78], [4.809, 4.823, 21.59], [6.832, 4.642, 18.52], [10.014, 10.074, 23.527], [7.53, 1.318, 21.775], [8.866, 3.671, 16.881], [1.048, 4.292, 14.292], [3.758, 1.406, 17.226], [3.53, 0.288, 16.177], [6.637, 3.36, 14.495], [5.541, 9.654, 14.219], [7.636, 8.486, 18.144], [8.993, 7.971, 14.22], [2.679, 7.055, 17.082], [1.51, 0.459, 12.422], [10.002, 5.159, 15.001], [7.859, 2.268, 12.02], [9.503, 9.646, 14.373], [1.389, 0.848, 14.106], [8.065, 2.23, 14.452], [2.523, 9.831, 16.886], [6.443, 0.438, 13.486], [0.633, 9.799, 16.938], [6.319, 10.061, 20.032], [2.102, 4.68, 17.704], [7.57, 7.705, 13.153], [2.904, 5.59, 16.754], [2.514, 5.257, 15.307], [4.203, 9.191, 13.084]]}, "structure_after_r2SCAN": {"cell_angstrom": [10.5, 10.5, 29.0], "elements": "O O O O O Si Si O O O O O O O Si O O Si O O O Si Si Si Si O O Si O O O Si O Si O O O O O O O Si O O O Si O Si O O Si Si O O Si O Si O O Si Si O O O Si O Si O O Si O Si Hf Hf Hf Hf Hf O O O O Hf O O Hf O Hf Hf Hf O O O O Hf O Hf O O O O O O O O O O O O O O O Hf Hf O Hf O Hf O O O Hf O Hf O O O O Hf O Hf O Hf Hf Hf O O O O O O O O O Hf O P Al Al O O O O O O Al Al O O O Al O O Al P O O", "tags": "1110111100111110000111101000101100000110110110000100000100101100011000012121212121222121221112221112222122112112122122121111221111112122122122111111111111111111111111", "positions_angstrom": [[2.83, 0.875, 14.819], [2.577, 8.405, 10.892], [2.279, 4.82, 10.136], [6.349, 4.383, 5.884], [6.785, 9.034, 9.286], [3.856, 8.328, 11.823], [1.844, 3.862, 11.354], [5.303, 4.745, 11.079], [3.03, 7.819, 6.237], [0.044, 4.913, 8.615], [0.105, 0.302, 10.025], [8.305, 6.199, 16.86], [7.342, 8.937, 11.874], [7.147, 6.287, 12.204], [1.367, 0.896, 10.839], [4.617, 9.996, 6.405], [5.6, 1.878, 5.891], [1.66, 4.864, 8.671], [2.139, 3.711, 7.639], [0.751, 4.567, 12.289], [4.852, 7.234, 11.384], [8.047, 2.121, 10.444], [2.504, 9.258, 9.456], [7.954, 4.515, 6.149], [6.066, 6.147, 11.038], [3.749, 8.804, 8.586], [10.024, 2.492, 7.57], [2.183, 3.877, 6.018], [7.998, 0.524, 10.242], [4.959, 3.397, 7.964], [0.431, 10.085, 15.023], [8.394, 4.941, 15.821], [3.728, 3.622, 5.588], [8.817, 10.15, 6.285], [9.662, 0.844, 5.553], [1.021, 2.878, 5.423], [1.15, 9.013, 8.583], [5.435, 3.122, 13.167], [6.519, 6.479, 9.517], [2.187, 6.271, 8.076], [1.38, 2.492, 10.667], [4.693, 3.431, 11.795], [5.723, 0.973, 8.363], [9.251, 8.666, 10.047], [2.639, 0.271, 9.985], [6.803, 7.678, 8.436], [1.872, 5.429, 5.609], [10.202, 9.527, 9.067], [5.679, 7.827, 7.267], [4.613, 2.355, 10.534], [5.149, 3.364, 6.336], [10.038, 2.383, 5.942], [9.385, 9.998, 7.786], [8.171, 4.303, 7.764], [5.798, 0.552, 6.781], [6.905, 2.855, 9.603], [9.48, 3.697, 8.512], [8.848, 3.365, 5.402], [9.069, 0.295, 13.089], [4.233, 8.568, 7.072], [7.842, 9.43, 10.454], [9.304, 3.013, 9.962], [7.244, 10.468, 6.402], [8.555, 5.945, 5.632], [9.135, 7.288, 6.351], [3.149, 3.651, 12.285], [5.457, 2.383, 9.129], [8.223, 7.359, 7.71], [0.26, 7.228, 6.529], [1.817, 6.752, 6.565], [8.934, 8.699, 5.55], [7.75, 1.205, 13.184], [0.598, 1.346, 23.104], [8.617, 4.83, 18.799], [3.193, 3.096, 22.019], [1.294, 4.838, 19.584], [8.441, 6.596, 21.995], [7.551, 1.284, 18.146], [2.076, 4.845, 21.723], [10.288, 3.556, 19.096], [7.322, 4.847, 21.711], [2.973, 1.397, 19.167], [4.564, 3.1, 23.492], [7.006, 10.091, 23.529], [5.858, 1.345, 23.115], [1.105, 1.15, 19.061], [3.194, 6.598, 22.016], [6.477, 1.473, 19.773], [8.439, 10.096, 21.994], [1.75, 3.094, 23.54], [0.825, 8.948, 18.588], [4.151, 5.146, 16.698], [8.108, 2.914, 19.946], [5.858, 4.846, 23.112], [9.808, 3.096, 23.47], [0.602, 4.844, 23.106], [4.7, 10.125, 15.788], [8.11, 10.176, 15.577], [4.941, 2.407, 19.014], [4.603, 1.352, 21.533], [4.604, 8.346, 21.532], [7.007, 6.596, 23.526], [1.749, 6.597, 23.532], [8.942, 10.092, 19.856], [7.322, 8.346, 21.708], [9.85, 1.35, 21.514], [7.01, 4.876, 15.01], [9.962, 0.846, 17.225], [9.851, 8.35, 21.516], [6.082, 2.605, 16.123], [4.708, 7.866, 18.605], [5.86, 8.344, 23.11], [8.256, 1.549, 16.373], [7.006, 3.097, 23.528], [0.602, 8.347, 23.103], [7.982, 6.745, 19.865], [3.191, 10.099, 22.015], [4.562, 10.099, 23.487], [2.515, 6.559, 19.875], [1.748, 10.097, 23.536], [2.757, 8.207, 18.79], [10.265, 6.195, 19.006], [6.253, 8.192, 19.66], [0.612, 2.433, 14.473], [9.809, 6.597, 23.47], [4.562, 6.598, 23.492], [3.212, 10.026, 19.836], [9.496, 8.192, 18.972], [9.701, 8.528, 16.884], [7.839, 8.14, 16.167], [6.392, 8.222, 14.525], [5.268, 3.698, 17.521], [8.44, 3.097, 21.996], [9.725, 1.459, 19.24], [2.075, 1.349, 21.72], [9.851, 4.845, 21.518], [2.638, 3.244, 19.939], [2.078, 8.35, 21.722], [4.601, 4.851, 21.533], [6.639, 4.634, 18.402], [9.806, 10.102, 23.469], [7.322, 1.346, 21.717], [8.699, 3.681, 16.857], [0.754, 4.306, 14.217], [3.541, 1.472, 17.15], [3.376, 0.329, 16.119], [6.433, 3.313, 14.525], [5.434, 9.693, 14.201], [7.467, 8.511, 18.082], [8.881, 7.996, 14.192], [2.525, 7.078, 17.023], [1.438, 0.497, 12.381], [9.632, 5.111, 14.817], [7.788, 2.313, 12.005], [9.377, 9.667, 14.344], [1.238, 0.866, 14.054], [7.921, 2.277, 14.441], [2.39, 9.854, 16.837], [6.352, 0.456, 13.451], [0.496, 9.817, 16.891], [6.134, 10.099, 19.957], [1.915, 4.716, 17.652], [7.476, 7.726, 13.121], [2.68, 5.612, 16.662], [2.16, 5.334, 15.239], [4.116, 9.198, 13.075]]}, "run_times": ["melt and quench of 2 cells with the learned potential PET-MAD, 64 runs (166 atoms): 2,057 to 5,194 s each on 4 vCPUs (AMD EPYC, Intel Xeon).", "r²SCAN relaxation, 127 runs (166 atoms): 99 to 726 s each on 16 vCPUs (AMD EPYC, Intel Xeon).", "HSE06 single point, 4 runs (166 atoms): 439 to 823 s each on 16 vCPUs (AMD EPYC, Intel Xeon)."]}